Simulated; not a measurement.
{"formula": "Y3Ru2Al9", "space_group": "Immm", "property": "electric field gradients and quadrupole couplings", "method": {"name": "r²SCAN", "program": "dft", "known_error": "In our tests on 74 crystals, 83 quadrupole couplings of various elements lay typically 10% from the measured ones, and within 25% four times in five, though small ones can be far off."}, "notes": ["The gradients are for atoms at rest. Vzz is the tensor's principal value of largest size. A coupling is the size of eQVzz/h, for the isotope's tabulated quadrupole moment Q (Stone, IAEA, INDC(NDS)-0833, 2021). A site's number counts its element's sites in the structure's order."], "caution": "Some of these results are doubtful; see the notes after them.", "values": {"sites": {"Y1": {"Vzz_1e21_V_per_m2": -5.28, "asymmetry": 0.09}, "Y2": {"Vzz_1e21_V_per_m2": -7.01, "asymmetry": 0.04}, "Ru": {"Vzz_1e21_V_per_m2": -4.84, "asymmetry": 0.75, "isotope": "101Ru", "quadrupole_coupling_size_MHz": 53.9, "highest_NQR_line_MHz": 14.8}, "Al1": {"Vzz_1e21_V_per_m2": 2.54, "asymmetry": 0.82, "Vzz_axis": "along c", "isotope": "27Al", "quadrupole_coupling_size_MHz": 9.0, "highest_NQR_line_MHz": 2.45}, "Al2": {"Vzz_1e21_V_per_m2": -1.84, "asymmetry": 0.62, "Vzz_axis": "along a", "isotope": "27Al", "quadrupole_coupling_size_MHz": 6.51, "highest_NQR_line_MHz": 1.83}, "Al3": {"Vzz_1e21_V_per_m2": 1.76, "asymmetry": 0.95, "Vzz_axis": "at 74° to its shortest bond (to Al)", "isotope": "27Al", "quadrupole_coupling_size_MHz": 6.25, "highest_NQR_line_MHz": 1.67}}}, "structure": {"cell": {"a": 4.309, "b": 9.543, "c": 12.427}, "sites": [["Y", "2a", 0, 0, 0], ["Y", "4i", 0, 0, 0.2978], ["Ru", "4h", 0, 0.1733, 0.5], ["Al", "2d", 0.5, 0, 0.5], ["Al", "8l", 0, 0.2837, 0.1254], ["Al", "8l", 0, 0.3599, 0.3504]], "relaxed_in": "r²SCAN", "starting_structure": "a calculated one from the Alexandria database"}, "ground_state": {"method": "r²SCAN", "program": "dft", "energy_above_hull_meV_per_atom": 62, "magnetic_order": "none"}, "notes_on_the_results": {"notes": ["By Löwdin's projections, Al1's p orbital along the axis of Vzz holds 0.69 electrons, and the two across it 0.79 each on average; Al2's p orbital along the axis of Vzz holds 0.81 electrons, and the two across it 0.74 each on average; Al3's p orbital along the axis of Vzz holds 0.72 electrons, and the two across it 0.79 each on average. These counts move charge from anions to cations, so they compare only between sites with like neighbours, and to about 0.03 electron. In our tests an imbalance of under 0.2 electron followed the gradient poorly.", "At Y1, Y2 and Ru, a coarser mesh of k-points may change the gradient by up to a quarter, or by 0.04 × 10²¹ V/m² where it is small.", "Where the asymmetry is near 1, Vzz's sign and axis say little."]}, "run_times": {"this_property": ["r²SCAN single point with electric field gradients, 2 runs (14 atoms): 8 s (400 k-points) and 11 s (675 k-points) on 16 vCPUs (AMD EPYC).", "r²SCAN single point (14 atoms, 400 k-points): 9 s on 16 vCPUs (AMD EPYC).", "Together these used 7.5 vCPU-minutes."]}}